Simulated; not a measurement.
{"formula": "La2InSb", "space_group": "Cmcm", "property": "relaxed structure and formation energy", "method": {"name": "r²SCAN+rVV10", "program": "dft"}, "notes": ["A learned potential took the relaxation's first steps, and DFT finished it. No distortion of lower symmetry was looked for, except any that an order of spins or orbitals brings, so the crystal may be unstable against one.", "The values with spin–orbit coupling rest on a further run, with no atom moved. All the others leave it out.", "The hull is built from a list of measured and predicted phases of these elements, in the same method. Most of those were relaxed by a learned potential and then loosely by DFT, which in a few left the potential's cell as it was.", "The states at the Fermi level are averaged over about 0.1 eV.", "A label such as La1 counts that element's sites, in the structure's order.", "The formation energy is relative to double hcp La, fcc In and rhombohedral Sb.", "Our list of phases has no other structure of this formula, so none was compared."], "structure": {"cell": {"a": 4.719, "b": 25.408, "c": 4.568}, "sites": [["La", "4c", 0, 0.0636, 0.25], ["La", "4c", 0, 0.3153, 0.25], ["In", "4c", 0, 0.4623, 0.25], ["Sb", "4c", 0, 0.1885, 0.25]], "relaxed_in": "r²SCAN+rVV10", "before_relaxation": {"source": "a calculated one from the Alexandria database", "space_group": "Cmcm", "cell": {"a": 4.714, "b": 25.533, "c": 4.593}, "sites": [["La", "4c", 0, 0.0643, 0.25], ["La", "4c", 0, 0.315, 0.25], ["In", "4c", 0, 0.4614, 0.25], ["Sb", "4c", 0, 0.1887, 0.25]]}}, "values": {"formation_energy_eV_per_atom": -1.055, "energy_above_hull_meV_per_atom": 37, "cohesive_energy_eV_per_atom": 4.53, "band_gap_eV": 0.0, "states_at_fermi_level_per_eV_per_atom": 0.45, "unenhanced_sommerfeld_coefficient_mJ_per_K2_per_mol_of_atoms": 1.06, "density_g_per_cm3": 6.24, "volume_Å3_per_atom": 34.23, "magnetic_order": "none", "formation_energy_with_spin_orbit_eV_per_atom": -1.061, "band_gap_with_spin_orbit_eV": 0.0, "states_at_fermi_level_with_spin_orbit_per_eV_per_atom": 0.45, "dimensions_of_bonding": 3, "is_polar": false, "nearest_neighbours_Å": {"In–In": 2.98, "La–Sb": 3.17}, "neighbours": {"La1": "1 Sb at 3.17 Å, 6 In (4 at 3.35 and 2 at 3.49 Å) and 2 La at 3.96 Å", "La2": "5 Sb (1 at 3.22 and 4 at 3.29 Å) and 1 In at 3.74 Å", "In": "2 In at 2.98 Å (100° apart) and 7 La (4 at 3.35, 2 at 3.49 and 1 at 3.74 Å)", "Sb": "6 La (1 at 3.17, 1 at 3.22 and 4 at 3.29 Å) [octahedron]"}, "lowest_mixture_of_other_formulas": [{"formula": "LaIn", "space_group": "I4/mmm", "share_of_atoms": 0.5, "formation_energy_eV_per_atom": -0.664, "structure_is_from": "our own calculations"}, {"formula": "LaSb", "space_group": "Fm-3m", "share_of_atoms": 0.5, "formation_energy_eV_per_atom": -1.52, "structure_is_from": "the Materials Project"}], "energy_above_that_mixture_meV_per_atom": 37}, "notes_on_the_results": {"notes": ["No lower state came from starting with parallel or opposed spins."], "on_the_method": {"known_error": "On compounds with a large volume per atom in our tests, it missed measured formation enthalpies by 0.06 eV per atom and volumes by 1.7% on average. Its competing phases and elements may have used any of our builds. Put on one zero, their energies agreed within 0.13 meV per atom in nine of ten, but about one magnetic run in fifty ended in another state."}}, "run_times": {"relaxation_and_ground_state": ["The learned potential PET-MAD, first guess at the structure, which DFT may not use (8 atoms): 13 s on 4 vCPUs (AMD EPYC).", "r²SCAN+rVV10 single point, 8 runs (8 atoms): from 10 s (160 k-points, light settings) to 26 s (120 k-points, spin-polarised, light settings) on 4 vCPUs (AMD EPYC), summing to 2.4 min.", "r²SCAN+rVV10 single point, 5 runs: from 11 s (8 atoms, 324 k-points) to 15 s (16 atoms, 60 k-points, spin-polarised, light settings) on 16 vCPUs (AMD EPYC), summing to 67 s.", "r²SCAN+rVV10 relaxation (8 atoms, 128 k-points, 5 steps): 14 s on 16 vCPUs (AMD EPYC).", "r²SCAN+rVV10 single point with band energies (8 atoms, 168 k-points, bands at 152 k-points): 13 s on 16 vCPUs (AMD EPYC).", "r²SCAN+rVV10 single point with density of states (8 atoms, 72 k-points, 576-point k-mesh for the density of states): 10 s on 16 vCPUs (AMD EPYC).", "r²SCAN+rVV10+SOC single point with density of states (8 atoms, 72 k-points, 576-point k-mesh for the density of states): 30 s on 16 vCPUs (AMD EPYC).", "Together these used 46 vCPU-minutes."]}}